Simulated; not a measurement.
{"formula": "C6H14ClNO3Zn", "space_group": "P-1", "property": "Bader charges", "method": {"name": "r²SCAN+rVV10, with Bader's analysis of the density", "program": "our DFT code", "known_error": "In our tests on over 100 crystals, our DFT code's and VASP's mean charges of an element differed by 0.01 e in the median, and by about 0.3 e at most, in perchlorates, where our DFT code's match a calculation with all the electrons."}, "notes": ["Sites are numbered by element in the order of the structure's list, and are given only where an element's atoms differ by 0.05 e or more.", "A Bader charge is not an oxidation state: in a salt it's usually smaller, and in an alloy it also counts how the atoms share the space.", "Our own script averages the atoms' charges, and gives any maximum of the density on a bond between two like atoms of a non-metal or metalloid to those atoms.", "The remaining notes are on the crystal's structure and ground state.", "In a crystal of molecules, the gap in r²SCAN+rVV10 was typically 35 to 45% narrower than by G₀W₀ in our tests."], "structure": {"cell": {"a": 7.28, "b": 7.918, "c": 8.223, "alpha": 89.15, "beta": 76.48, "gamma": 74.9}, "sites": [["N", "2i", 0.1509, 0.215, 0.2652], ["H", "2i", 0.0452, 0.9365, 0.6534], ["H", "2i", 0.0734, 0.7599, 0.5115], ["H", "2i", 0.0508, 0.4832, 0.3276], ["H", "2i", 0.1827, 0.8501, 0.2446], ["H", "2i", 0.231, 0.5505, 0.6938], ["H", "2i", 0.2206, 0.5426, 0.9695], ["H", "2i", 0.2328, 0.8653, 0.9685], ["H", "2i", 0.2424, 0.3722, 0.4215], ["H", "2i", 0.3019, 0.0323, 0.4143], ["H", "2i", 0.3391, 0.7284, 0.6679], ["H", "2i", 0.3445, 0.5617, 0.183], ["H", "2i", 0.443, 0.8028, 0.1756], ["H", "2i", 0.4487, 0.0928, 0.2314], ["H", "2i", 0.4795, 0.3407, 0.1431], ["Zn", "2i", 0.1371, 0.2169, 0.0069], ["C", "2i", 0.0441, 0.7994, 0.6445], ["C", "2i", 0.1888, 0.3811, 0.3066], ["C", "2i", 0.2036, 0.691, 0.7237], ["C", "2i", 0.3051, 0.9032, 0.1844], ["C", "2i", 0.3097, 0.0618, 0.2825], ["C", "2i", 0.3332, 0.4298, 0.1607], ["O", "2i", 0.1531, 0.7211, 0.9005], ["O", "2i", 0.2707, 0.4198, 0.0098], ["O", "2i", 0.2843, 0.9538, 0.0201], ["Cl", "2i", 0.1785, 0.2022, 0.7269]], "relaxed_in": "r²SCAN+rVV10", "starting_structure": "a measured one from the Crystallography Open Database"}, "values": {"mean_charges_e": {"N": -1.12, "H": 0.13, "Zn": 1.29, "C": 0.4, "O": -1.21, "Cl": -0.7}, "charges_of_unlike_sites_e": {"H1": 0.05, "H2": 0.02, "H3": 0.06, "H4": 0.03, "H5": 0.02, "H6": 0.65, "H7": 0.65, "H8": 0.04, "H9": 0.05, "H10": 0.0, "H11": 0.04, "H12": 0.05, "H13": 0.05, "H14": 0.03, "C1": 0.31, "C2": 0.31, "C3": 0.52, "C4": 0.46, "C5": 0.32, "C6": 0.49}, "mean_basin_volumes_Å3": {"N": 8.5, "H": 5.4, "Zn": 10.7, "C": 7.5, "O": 13.7, "Cl": 32.2}}, "ground_state": {"method": "r²SCAN+rVV10", "program": "our DFT code", "energy_above_hull_meV_per_atom": 157, "magnetic_order": "none"}, "notes_on_the_results": {"notes": ["The basins leave out 4% of the cell, where the density is under 0.001 electrons per bohr³."]}, "run_times": {"this_property": ["Our DFT code, r²SCAN+rVV10 single point with Bader charges (52 atoms, 96 k-points): 50 s on 16 vCPUs (Intel Xeon)."]}}